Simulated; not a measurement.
{"material": "amorphous Al₂O₃ on GaN", "family": "amorphous insulators on GaN and silicon carbide", "design": {"channel": "GaN", "host": "Al", "guest": "Al", "share": 0.1, "nitrogen": 0}, "what": "one periodic stack of amorphous Al₂O₃ and GaN(0001), with two interfaces", "formula": "Al52Ga120H18N120O87", "method": "Quenched from the melt with the learned potential PET-MAD, and partly relaxed in r²SCAN with the channel's inner planes held. The barriers use this stack's line-up, HSE06 edges for the channel, and dielectric-dependent PBE0 edges for the vibrating glass. The channel is two mirrored halves, whose backs are capped with hydrogen and face each other across a gap.", "check_against_measurements": {"summary": "Barriers for holes were compared with 18 photoemission values from three groups, mostly of simple oxides on GaN. A change of insulator within one group's values was 0.63 eV off, against 1.03 eV for predicting no change, but among the metal oxides alone it was hardly better than predicting no change. Barriers for electrons failed the same check (1.6 eV off, no better than no change), and oxynitrides, the interface's own dipole and the other properties are unchecked.", "properties": {"barrier for holes": {"bar": "missed, with an error in a change of 0.63 eV, where 0.5 was allowed and predicting no change gives 1.03", "least_change_taken_as_resolved": "0.65 eV"}}, "failed": {"barrier for electrons": "an error in a change of 1.63 eV, against a bar of 0.50 and 1.60 for predicting no change"}}, "caveats": ["The hybrid's gaps of these glasses can miss those of real films by about 2 eV either way. Silica's is 9.9 eV against a measured 8.9 (Afanas'ev and Stesmans, 2000), and MgO's barriers on GaN are 2.3 eV for holes and 0.1 for electrons, against a measured 1.2 and 2.8 (Supardan and colleagues, 2019)."], "caution": "Some of these results are doubtful; see the notes after them.", "against_photoemission": "In this design's mean, the insulator's conduction edge over the channel's valence edge is 0.30 eV above the median of 3 series of measurements (whose values span 0.8 eV), and the barrier for holes is within 0.1 eV of the median of 2 series of measurements (whose values span 0.8 eV).", "quench_ps": 14.1, "barriers_ev": {"electrons": 2.377, "holes": 1.718}, "r2scan_gap_at_one_k_point_ev": 1.771, "largest_force_left_ev_angstrom": 0.11, "structure_from_learned_potential": {"lattice_angstrom": [[9.567, 5.524, 0.0], [-9.567, 5.524, 0.0], [0.0, 0.0, 45.496]], "sites_fractional": [["Ga", 0.0044, 0.5044, 0.6178], ["Ga", 0.1616, 0.8284, 0.6157], ["Ga", 0.0115, 0.0041, 0.6182], ["Ga", 0.1643, 0.3331, 0.6165], ["Ga", 0.3353, 0.671, 0.6137], ["Ga", 0.3335, 0.1754, 0.6153], ["Ga", 0.5056, 0.5051, 0.6131], ["Ga", 0.6638, 0.8366, 0.6155], ["Ga", 0.5062, 0.0093, 0.6151], ["Ga", 0.6678, 0.3382, 0.6131], ["Ga", 0.8369, 0.686, 0.6199], ["Ga", 0.8375, 0.174, 0.6157], ["N", 0.1663, 0.6666, 0.6011], ["N", 0.3327, 0.0031, 0.6049], ["N", 0.1666, 0.1698, 0.6014], ["N", 0.334, 0.5009, 0.6032], ["N", 0.5007, 0.8408, 0.6008], ["N", 0.501, 0.3363, 0.6001], ["N", 0.6703, 0.6743, 0.6013], ["N", 0.8387, 0.0041, 0.6055], ["N", 0.6714, 0.1722, 0.6008], ["N", 0.8376, 0.5125, 0.6059], ["N", 0.0015, 0.8378, 0.6019], ["N", 0.0015, 0.3392, 0.6018], ["Ga", 0.1659, 0.6662, 0.5589], ["Ga", 0.333, 0.0002, 0.5601], ["Ga", 0.166, 0.1666, 0.5592], ["Ga", 0.3327, 0.4994, 0.5594], ["Ga", 0.5004, 0.8343, 0.5587], ["Ga", 0.4996, 0.3332, 0.5581], ["Ga", 0.6683, 0.668, 0.5591], ["Ga", 0.8348, 0.0006, 0.5605], ["Ga", 0.6675, 0.1669, 0.5586], ["Ga", 0.8354, 0.5034, 0.5607], ["Ga", 0.9994, 0.8337, 0.5596], ["Ga", 0.0004, 0.3346, 0.5594], ["N", 0.0, 0.5, 0.5456], ["N", 0.1667, 0.8333, 0.5456], ["N", 0.0, 0.0, 0.5456], ["N", 0.1667, 0.3333, 0.5456], ["N", 0.3333, 0.6667, 0.5456], ["N", 0.3333, 0.1667, 0.5456], ["N", 0.5, 0.5, 0.5456], ["N", 0.6667, 0.8333, 0.5456], ["N", 0.5, 0.0, 0.5456], ["N", 0.6667, 0.3333, 0.5456], ["N", 0.8333, 0.6667, 0.5456], ["N", 0.8333, 0.1667, 0.5456], ["Ga", 0.0, 0.5, 0.5025], ["Ga", 0.1667, 0.8333, 0.5025], ["Ga", 0.0, 0.0, 0.5025], ["Ga", 0.1667, 0.3333, 0.5025], ["Ga", 0.3333, 0.6667, 0.5025], ["Ga", 0.3333, 0.1667, 0.5025], ["Ga", 0.5, 0.5, 0.5025], ["Ga", 0.6667, 0.8333, 0.5025], ["Ga", 0.5, 0.0, 0.5025], ["Ga", 0.6667, 0.3333, 0.5025], ["Ga", 0.8333, 0.6667, 0.5025], ["Ga", 0.8333, 0.1667, 0.5025], ["N", 0.1667, 0.6667, 0.4885], ["N", 0.3333, 1.0, 0.4885], ["N", 0.1667, 0.1667, 0.4885], ["N", 0.3333, 0.5, 0.4885], ["N", 0.5, 0.8333, 0.4885], ["N", 0.5, 0.3333, 0.4885], ["N", 0.6667, 0.6667, 0.4885], ["N", 0.8333, 1.0, 0.4885], ["N", 0.6667, 0.1667, 0.4885], ["N", 0.8333, 0.5, 0.4885], ["N", 0.0, 0.8333, 0.4885], ["N", 1.0, 0.3333, 0.4885], ["Ga", 0.1667, 0.6667, 0.4455], ["Ga", 0.3333, 1.0, 0.4455], ["Ga", 0.1667, 0.1667, 0.4455], ["Ga", 0.3333, 0.5, 0.4455], ["Ga", 0.5, 0.8333, 0.4455], ["Ga", 0.5, 0.3333, 0.4455], ["Ga", 0.6667, 0.6667, 0.4455], ["Ga", 0.8333, 1.0, 0.4455], ["Ga", 0.6667, 0.1667, 0.4455], ["Ga", 0.8333, 0.5, 0.4455], ["Ga", 0.0, 0.8333, 0.4455], ["Ga", 1.0, 0.3333, 0.4455], ["N", 0.0, 0.5, 0.4314], ["N", 0.1667, 0.8333, 0.4314], ["N", 0.0, 0.0, 0.4314], ["N", 0.1667, 0.3333, 0.4314], ["N", 0.3333, 0.6667, 0.4314], ["N", 0.3333, 0.1667, 0.4314], ["N", 0.5, 0.5, 0.4314], ["N", 0.6667, 0.8333, 0.4314], ["N", 0.5, 0.0, 0.4314], ["N", 0.6667, 0.3333, 0.4314], ["N", 0.8333, 0.6667, 0.4314], ["N", 0.8333, 0.1667, 0.4314], ["Ga", 0.0, 0.5, 0.3884], ["Ga", 0.1667, 0.8333, 0.3884], ["Ga", 0.0, 0.0, 0.3884], ["Ga", 0.1667, 0.3333, 0.3884], ["Ga", 0.3333, 0.6667, 0.3884], ["Ga", 0.3333, 0.1667, 0.3884], ["Ga", 0.5, 0.5, 0.3884], ["Ga", 0.6667, 0.8333, 0.3884], ["Ga", 0.5, 0.0, 0.3884], ["Ga", 0.6667, 0.3333, 0.3884], ["Ga", 0.8333, 0.6667, 0.3884], ["Ga", 0.8333, 0.1667, 0.3884], ["N", 0.1667, 0.6667, 0.3743], ["N", 0.3333, 1.0, 0.3743], ["N", 0.1667, 0.1667, 0.3743], ["N", 0.3333, 0.5, 0.3743], ["N", 0.5, 0.8333, 0.3743], ["N", 0.5, 0.3333, 0.3743], ["N", 0.6667, 0.6667, 0.3743], ["N", 0.8333, 1.0, 0.3743], ["N", 0.6667, 0.1667, 0.3743], ["N", 0.8333, 0.5, 0.3743], ["N", 0.0, 0.8333, 0.3743], ["N", 1.0, 0.3333, 0.3743], ["H", 0.3333, 1.0, 0.3519], ["H", 0.1667, 0.1667, 0.3519], ["H", 0.3333, 0.5, 0.3519], ["H", 0.5, 0.8333, 0.3519], ["H", 0.6667, 0.6667, 0.3519], ["H", 0.6667, 0.1667, 0.3519], ["H", 0.8333, 0.5, 0.3519], ["H", 0.0, 0.8333, 0.3519], ["H", 1.0, 0.3333, 0.3519], ["Ga", 0.9958, 0.4895, 0.0019], ["Ga", 0.1667, 0.8256, 0.9982], ["Ga", 0.004, 0.9907, 0.9987], ["Ga", 0.1648, 0.3235, 0.0021], ["Ga", 0.3278, 0.6556, 0.9999], ["Ga", 0.3348, 0.161, 0.999], ["Ga", 0.5005, 0.4955, 0.0019], ["Ga", 0.6716, 0.8275, 0.9996], ["Ga", 0.5129, 0.9998, 0.9948], ["Ga", 0.6597, 0.3216, 0.0007], ["Ga", 0.8321, 0.6533, 0.9991], ["Ga", 0.8167, 0.1454, 0.0009], ["N", 0.1635, 0.6583, 0.0142], ["N", 0.3332, 0.994, 0.0128], ["N", 0.1687, 0.1601, 0.014], ["N", 0.3319, 0.4942, 0.0148], ["N", 0.4977, 0.8246, 0.0115], ["N", 0.4972, 0.328, 0.0146], ["N", 0.6687, 0.6591, 0.0144], ["N", 0.8394, 0.9909, 0.0146], ["N", 0.6609, 0.1608, 0.0161], ["N", 0.8301, 0.4895, 0.0145], ["N", 0.9977, 0.8201, 0.0131], ["N", 0.9928, 0.3184, 0.0131], ["Ga", 0.1667, 0.6668, 0.057], ["Ga", 0.3339, 0.9993, 0.0557], ["Ga", 0.1673, 0.1651, 0.0569], ["Ga", 0.3336, 0.5002, 0.0575], ["Ga", 0.4998, 0.8336, 0.0556], ["Ga", 0.4994, 0.332, 0.0572], ["Ga", 0.6677, 0.6663, 0.0571], ["Ga", 0.8348, 0.9987, 0.057], ["Ga", 0.665, 0.1654, 0.0577], ["Ga", 0.8325, 0.4989, 0.0572], ["Ga", 0.9999, 0.8314, 0.0563], ["Ga", 0.9984, 0.3308, 0.057], ["N", 0.0, 0.5, 0.0712], ["N", 0.1667, 0.8333, 0.0712], ["N", 0.0, 0.0, 0.0712], ["N", 0.1667, 0.3333, 0.0712], ["N", 0.3333, 0.6667, 0.0712], ["N", 0.3333, 0.1667, 0.0712], ["N", 0.5, 0.5, 0.0712], ["N", 0.6667, 0.8333, 0.0712], ["N", 0.5, 0.0, 0.0712], ["N", 0.6667, 0.3333, 0.0712], ["N", 0.8333, 0.6667, 0.0712], ["N", 0.8333, 0.1667, 0.0712], ["Ga", 0.0, 0.5, 0.1142], ["Ga", 0.1667, 0.8333, 0.1142], ["Ga", 0.0, 0.0, 0.1142], ["Ga", 0.1667, 0.3333, 0.1142], ["Ga", 0.3333, 0.6667, 0.1142], ["Ga", 0.3333, 0.1667, 0.1142], ["Ga", 0.5, 0.5, 0.1142], ["Ga", 0.6667, 0.8333, 0.1142], ["Ga", 0.5, 0.0, 0.1142], ["Ga", 0.6667, 0.3333, 0.1142], ["Ga", 0.8333, 0.6667, 0.1142], ["Ga", 0.8333, 0.1667, 0.1142], ["N", 0.1667, 0.6667, 0.1282], ["N", 0.3333, 1.0, 0.1282], ["N", 0.1667, 0.1667, 0.1282], ["N", 0.3333, 0.5, 0.1282], ["N", 0.5, 0.8333, 0.1282], ["N", 0.5, 0.3333, 0.1282], ["N", 0.6667, 0.6667, 0.1282], ["N", 0.8333, 1.0, 0.1282], ["N", 0.6667, 0.1667, 0.1282], ["N", 0.8333, 0.5, 0.1282], ["N", 0.0, 0.8333, 0.1282], ["N", 1.0, 0.3333, 0.1282], ["Ga", 0.1667, 0.6667, 0.1713], ["Ga", 0.3333, 1.0, 0.1713], ["Ga", 0.1667, 0.1667, 0.1713], ["Ga", 0.3333, 0.5, 0.1713], ["Ga", 0.5, 0.8333, 0.1713], ["Ga", 0.5, 0.3333, 0.1713], ["Ga", 0.6667, 0.6667, 0.1713], ["Ga", 0.8333, 1.0, 0.1713], ["Ga", 0.6667, 0.1667, 0.1713], ["Ga", 0.8333, 0.5, 0.1713], ["Ga", 0.0, 0.8333, 0.1713], ["Ga", 1.0, 0.3333, 0.1713], ["N", 0.0, 0.5, 0.1853], ["N", 0.1667, 0.8333, 0.1853], ["N", 0.0, 0.0, 0.1853], ["N", 0.1667, 0.3333, 0.1853], ["N", 0.3333, 0.6667, 0.1853], ["N", 0.3333, 0.1667, 0.1853], ["N", 0.5, 0.5, 0.1853], ["N", 0.6667, 0.8333, 0.1853], ["N", 0.5, 0.0, 0.1853], ["N", 0.6667, 0.3333, 0.1853], ["N", 0.8333, 0.6667, 0.1853], ["N", 0.8333, 0.1667, 0.1853], ["Ga", 0.0, 0.5, 0.2283], ["Ga", 0.1667, 0.8333, 0.2283], ["Ga", 0.0, 0.0, 0.2283], ["Ga", 0.1667, 0.3333, 0.2283], ["Ga", 0.3333, 0.6667, 0.2283], ["Ga", 0.3333, 0.1667, 0.2283], ["Ga", 0.5, 0.5, 0.2283], ["Ga", 0.6667, 0.8333, 0.2283], ["Ga", 0.5, 0.0, 0.2283], ["Ga", 0.6667, 0.3333, 0.2283], ["Ga", 0.8333, 0.6667, 0.2283], ["Ga", 0.8333, 0.1667, 0.2283], ["N", 0.1667, 0.6667, 0.2424], ["N", 0.3333, 1.0, 0.2424], ["N", 0.1667, 0.1667, 0.2424], ["N", 0.3333, 0.5, 0.2424], ["N", 0.5, 0.8333, 0.2424], ["N", 0.5, 0.3333, 0.2424], ["N", 0.6667, 0.6667, 0.2424], ["N", 0.8333, 1.0, 0.2424], ["N", 0.6667, 0.1667, 0.2424], ["N", 0.8333, 0.5, 0.2424], ["N", 0.0, 0.8333, 0.2424], ["N", 1.0, 0.3333, 0.2424], ["H", 0.3333, 1.0, 0.2648], ["H", 0.1667, 0.1667, 0.2648], ["H", 0.3333, 0.5, 0.2648], ["H", 0.5, 0.8333, 0.2648], ["H", 0.6667, 0.6667, 0.2648], ["H", 0.6667, 0.1667, 0.2648], ["H", 0.8333, 0.5, 0.2648], ["H", 0.0, 0.8333, 0.2648], ["H", 1.0, 0.3333, 0.2648], ["O", 0.7479, 0.2709, 0.8596], ["Al", 0.9434, 0.3734, 0.8861], ["O", 0.2485, 0.3369, 0.7057], ["Al", 0.3041, 0.7914, 0.7847], ["O", 0.7172, 0.1139, 0.7474], ["Al", 0.1344, 0.8487, 0.8254], ["O", 0.1044, 0.7687, 0.6542], ["Al", 0.2194, 0.5407, 0.7407], ["O", 0.0919, 0.1116, 0.889], ["O", 0.8204, 0.0208, 0.9174], ["O", 0.9627, 0.1094, 0.818], ["Al", 0.3313, 0.8179, 0.722], ["Al", 0.9234, 0.9756, 0.8987], ["O", 0.3393, 0.2345, 0.654], ["Al", 0.1886, 0.1884, 0.6795], ["Al", 0.4524, 0.4152, 0.8804], ["Al", 0.56, 0.9045, 0.8238], ["O", 0.2896, 0.3204, 0.8571], ["O", 0.4215, 0.9803, 0.9581], ["Al", 0.0713, 0.2406, 0.7278], ["O", 0.034, 0.6444, 0.8129], ["O", 0.9827, 0.4668, 0.9601], ["Al", 0.0222, 0.8143, 0.7425], ["O", 0.5064, 0.3584, 0.7054], ["Al", 0.8115, 0.3101, 0.7365], ["Al", 0.76, 0.7596, 0.7837], ["O", 0.6808, 0.3567, 0.7564], ["Al", 0.9233, 0.9295, 0.6875], ["Al", 0.42, 0.4547, 0.7201], ["O", 0.5324, 0.3241, 0.892], ["O", 0.6586, 0.6323, 0.9066], ["O", 0.5631, 0.552, 0.8543], ["Al", 0.0369, 0.4986, 0.7919], ["O", 0.4411, 0.119, 0.749], ["O", 0.023, 0.1114, 0.6993], ["Al", 0.2613, 0.0324, 0.7395], ["O", 0.8002, 0.5955, 0.9575], ["O", 0.1043, 0.9913, 0.7574], ["O", 0.2799, 0.6357, 0.9584], ["O", 0.3634, 0.2072, 0.9572], ["Al", 0.1064, 0.9108, 0.9375], ["O", 0.6867, 0.8561, 0.8136], ["Al", 0.5637, 0.7419, 0.7278], ["O", 0.26, 0.0184, 0.9142], ["O", 0.5763, 0.6186, 0.705], ["O", 0.1794, 0.0263, 0.8416], ["O", 0.4931, 0.8302, 0.7076], ["Al", 0.6649, 0.6309, 0.944], ["Al", 0.3188, 0.5796, 0.8259], ["Al", 0.1786, 0.6716, 0.673], ["O", 0.898, 0.3157, 0.8077], ["O", 0.3995, 0.5915, 0.7396], ["Al", 0.5446, 0.4774, 0.8185], ["O", 0.2057, 0.2071, 0.796], ["Al", 0.7889, 0.0005, 0.7397], ["O", 0.0464, 0.4995, 0.6586], ["Al", 0.187, 0.6795, 0.8745], ["O", 0.1594, 0.803, 0.9566], ["Al", 0.3292, 0.8037, 0.9421], ["O", 0.6043, 0.0805, 0.8043], ["O", 0.8195, 0.8795, 0.8669], ["O", 0.5576, 0.5107, 0.6524], ["Al", 0.1595, 0.9117, 0.6817], ["O", 0.6193, 0.2924, 0.6522], ["O", 0.6931, 0.0354, 0.9712], ["O", 0.766, 0.4383, 0.8146], ["O", 0.5173, 0.85, 0.9268], ["Al", 0.2913, 0.2034, 0.8299], ["O", 0.1982, 0.847, 0.738], ["O", 0.9738, 0.3213, 0.7132], ["O", 0.6615, 0.3039, 0.9608], ["O", 0.0907, 0.404, 0.9101], ["Al", 0.0152, 0.2828, 0.8267], ["O", 0.1652, 0.3728, 0.7558], ["O", 0.0121, 0.2842, 0.8646], ["O", 0.005, 0.5378, 0.8686], ["Al", 0.5221, 0.2986, 0.7402], ["O", 0.669, 0.5796, 0.7914], ["Al", 0.1372, 0.4676, 0.9458], ["O", 0.4679, 0.2951, 0.8199], ["Al", 0.6759, 0.1889, 0.6714], ["O", 0.9993, 0.8645, 0.9052], ["Al", 0.4239, 0.1108, 0.9338], ["O", 0.3028, 0.8703, 0.6864], ["Al", 0.5541, 0.0589, 0.7658], ["Al", 0.2978, 0.3739, 0.7794], ["Al", 0.3461, 0.3538, 0.9458], ["Al", 0.6869, 0.9323, 0.9412], ["O", 0.5543, 0.0188, 0.6558], ["Al", 0.7266, 0.2595, 0.8211], ["Al", 0.8506, 0.9388, 0.8307], ["O", 0.9252, 0.8827, 0.8015], ["O", 0.3305, 0.7003, 0.6533], ["Al", 0.4801, 0.8456, 0.6698], ["O", 0.2833, 0.6076, 0.8609], ["O", 0.1165, 0.2864, 0.6554], ["O", 0.7051, 0.2632, 0.7049], ["O", 0.7701, 0.9098, 0.7052], ["O", 0.1926, 0.6249, 0.7704], ["O", 0.6942, 0.7914, 0.96], ["O", 0.4019, 0.5018, 0.8056], ["Al", 0.1542, 0.9737, 0.8812], ["O", 0.5974, 0.792, 0.6541], ["O", 0.5336, 0.0953, 0.9058], ["Al", 0.9988, 0.3296, 0.674], ["O", 0.2484, 0.0764, 0.702], ["Al", 0.7899, 0.5143, 0.7768], ["O", 0.5456, 0.9294, 0.8601], ["O", 0.9248, 0.4626, 0.7604], ["O", 0.2951, 0.7877, 0.9038], ["O", 0.4168, 0.3654, 0.7541], ["O", 0.9559, 0.1079, 0.7552], ["Al", 0.1605, 0.2976, 0.8866], ["Al", 0.726, 0.6862, 0.8718], ["O", 0.042, 0.9885, 0.9603], ["O", 0.8358, 0.2167, 0.6558], ["Al", 0.036, 0.0619, 0.7852], ["O", 0.073, 0.003, 0.6576], ["O", 0.4002, 0.7575, 0.811], ["O", 0.1606, 0.8184, 0.862], ["O", 0.2064, 0.632, 0.7102], ["O", 0.2529, 0.9041, 0.7974], ["Al", 0.5086, 0.3449, 0.6681], ["O", 0.8466, 0.6691, 0.8515], ["O", 0.871, 0.692, 0.76], ["O", 0.9997, 0.8361, 0.7044], ["O", 0.811, 0.3715, 0.9105], ["Al", 0.6467, 0.6775, 0.6704], ["Al", 0.8151, 0.4392, 0.9462], ["Al", 0.9015, 0.5592, 0.8406], ["O", 0.6905, 0.8272, 0.7562], ["Al", 0.6478, 0.2629, 0.8906], ["O", 0.8204, 0.7616, 0.6573], ["O", 0.4336, 0.8803, 0.7571], ["O", 0.3269, 0.3836, 0.909], ["Al", 0.4837, 0.9172, 0.8946], ["O", 0.15, 0.4467, 0.8121], ["O", 0.1944, 0.3536, 0.9612], ["O", 0.501, 0.4998, 0.9601]]}, "structure_after_r2scan": {"lattice_angstrom": [[9.567, 5.524, 0.0], [-9.567, 5.524, 0.0], [0.0, 0.0, 45.496]], "sites_fractional": [["Ga", 0.0053, 0.5057, 0.6186], ["Ga", 0.1617, 0.8296, 0.6165], ["Ga", 0.0116, 0.0047, 0.619], ["Ga", 0.1646, 0.3337, 0.6174], ["Ga", 0.3355, 0.6723, 0.6146], ["Ga", 0.3337, 0.177, 0.6163], ["Ga", 0.506, 0.5061, 0.6141], ["Ga", 0.6638, 0.8371, 0.6164], ["Ga", 0.5067, 0.0102, 0.6159], ["Ga", 0.6677, 0.3389, 0.614], ["Ga", 0.8372, 0.6871, 0.6207], ["Ga", 0.8378, 0.1754, 0.6166], ["N", 0.1667, 0.668, 0.6015], ["N", 0.3332, 0.0046, 0.6052], ["N", 0.1668, 0.1705, 0.6018], ["N", 0.3343, 0.5021, 0.6037], ["N", 0.5012, 0.8417, 0.6013], ["N", 0.5013, 0.3376, 0.6006], ["N", 0.6705, 0.6752, 0.6017], ["N", 0.8387, 0.0051, 0.6059], ["N", 0.6717, 0.1733, 0.6012], ["N", 0.838, 0.5129, 0.6063], ["N", 0.0015, 0.8386, 0.6023], ["N", 0.0021, 0.3403, 0.6022], ["Ga", 0.1659, 0.6663, 0.5594], ["Ga", 0.333, 0.0002, 0.5605], ["Ga", 0.166, 0.1667, 0.5596], ["Ga", 0.3327, 0.4994, 0.5599], ["Ga", 0.5004, 0.8345, 0.5591], ["Ga", 0.4997, 0.3334, 0.5586], ["Ga", 0.6684, 0.6681, 0.5595], ["Ga", 0.8349, 0.0007, 0.5609], ["Ga", 0.6675, 0.167, 0.559], ["Ga", 0.8354, 0.5036, 0.5611], ["Ga", 0.9993, 0.8337, 0.56], ["Ga", 0.0005, 0.3347, 0.5598], ["N", 0.0, 0.5, 0.5456], ["N", 0.1667, 0.8333, 0.5456], ["N", 0.0, 0.0, 0.5456], ["N", 0.1667, 0.3333, 0.5456], ["N", 0.3333, 0.6667, 0.5456], ["N", 0.3333, 0.1667, 0.5456], ["N", 0.5, 0.5, 0.5456], ["N", 0.6667, 0.8333, 0.5456], ["N", 0.5, 0.0, 0.5456], ["N", 0.6667, 0.3333, 0.5456], ["N", 0.8333, 0.6667, 0.5456], ["N", 0.8333, 0.1667, 0.5456], ["Ga", 0.0, 0.5, 0.5025], ["Ga", 0.1667, 0.8333, 0.5025], ["Ga", 0.0, 0.0, 0.5025], ["Ga", 0.1667, 0.3333, 0.5025], ["Ga", 0.3333, 0.6667, 0.5025], ["Ga", 0.3333, 0.1667, 0.5025], ["Ga", 0.5, 0.5, 0.5025], ["Ga", 0.6667, 0.8333, 0.5025], ["Ga", 0.5, 0.0, 0.5025], ["Ga", 0.6667, 0.3333, 0.5025], ["Ga", 0.8333, 0.6667, 0.5025], ["Ga", 0.8333, 0.1667, 0.5025], ["N", 0.1667, 0.6667, 0.4885], ["N", 0.3333, 1.0, 0.4885], ["N", 0.1667, 0.1667, 0.4885], ["N", 0.3333, 0.5, 0.4885], ["N", 0.5, 0.8333, 0.4885], ["N", 0.5, 0.3333, 0.4885], ["N", 0.6667, 0.6667, 0.4885], ["N", 0.8333, 1.0, 0.4885], ["N", 0.6667, 0.1667, 0.4885], ["N", 0.8333, 0.5, 0.4885], ["N", 0.0, 0.8333, 0.4885], ["N", 1.0, 0.3333, 0.4885], ["Ga", 0.1667, 0.6667, 0.4455], ["Ga", 0.3333, 1.0, 0.4455], ["Ga", 0.1667, 0.1667, 0.4455], ["Ga", 0.3333, 0.5, 0.4455], ["Ga", 0.5, 0.8333, 0.4455], ["Ga", 0.5, 0.3333, 0.4455], ["Ga", 0.6667, 0.6667, 0.4455], ["Ga", 0.8333, 1.0, 0.4455], ["Ga", 0.6667, 0.1667, 0.4455], ["Ga", 0.8333, 0.5, 0.4455], ["Ga", 0.0, 0.8333, 0.4455], ["Ga", 1.0, 0.3333, 0.4455], ["N", 0.0, 0.5, 0.4314], ["N", 0.1667, 0.8333, 0.4314], ["N", 0.0, 0.0, 0.4314], ["N", 0.1667, 0.3333, 0.4314], ["N", 0.3333, 0.6667, 0.4314], ["N", 0.3333, 0.1667, 0.4314], ["N", 0.5, 0.5, 0.4314], ["N", 0.6667, 0.8333, 0.4314], ["N", 0.5, 0.0, 0.4314], ["N", 0.6667, 0.3333, 0.4314], ["N", 0.8333, 0.6667, 0.4314], ["N", 0.8333, 0.1667, 0.4314], ["Ga", 0.0, 0.5, 0.3884], ["Ga", 0.1667, 0.8333, 0.3884], ["Ga", 0.0, 0.0, 0.3884], ["Ga", 0.1667, 0.3333, 0.3884], ["Ga", 0.3333, 0.6667, 0.3884], ["Ga", 0.3333, 0.1667, 0.3884], ["Ga", 0.5, 0.5, 0.3884], ["Ga", 0.6667, 0.8333, 0.3884], ["Ga", 0.5, 0.0, 0.3884], ["Ga", 0.6667, 0.3333, 0.3884], ["Ga", 0.8333, 0.6667, 0.3884], ["Ga", 0.8333, 0.1667, 0.3884], ["N", 0.1667, 0.6667, 0.3743], ["N", 0.3333, 1.0, 0.3743], ["N", 0.1667, 0.1667, 0.3743], ["N", 0.3333, 0.5, 0.3743], ["N", 0.5, 0.8333, 0.3743], ["N", 0.5, 0.3333, 0.3743], ["N", 0.6667, 0.6667, 0.3743], ["N", 0.8333, 1.0, 0.3743], ["N", 0.6667, 0.1667, 0.3743], ["N", 0.8333, 0.5, 0.3743], ["N", 0.0, 0.8333, 0.3743], ["N", 1.0, 0.3333, 0.3743], ["H", 0.3333, 1.0, 0.3519], ["H", 0.1667, 0.1667, 0.3519], ["H", 0.3333, 0.5, 0.3519], ["H", 0.5, 0.8333, 0.3519], ["H", 0.6667, 0.6667, 0.3519], ["H", 0.6667, 0.1667, 0.3519], ["H", 0.8333, 0.5, 0.3519], ["H", 0.0, 0.8333, 0.3519], ["H", 1.0, 0.3333, 0.3519], ["Ga", 0.9961, 0.4926, 0.002], ["Ga", 0.1666, 0.8285, 0.9985], ["Ga", 0.0045, 0.9934, 0.999], ["Ga", 0.1647, 0.3263, 0.0023], ["Ga", 0.3278, 0.6585, 0.0001], ["Ga", 0.3349, 0.1641, 0.9992], ["Ga", 0.5004, 0.498, 0.0021], ["Ga", 0.6712, 0.8301, 0.0001], ["Ga", 0.5124, 0.0025, 0.995], ["Ga", 0.6604, 0.3248, 0.0011], ["Ga", 0.8322, 0.6561, 0.9996], ["Ga", 0.8164, 0.1476, 0.0011], ["N", 0.1636, 0.661, 0.0143], ["N", 0.333, 0.997, 0.0129], ["N", 0.1689, 0.1631, 0.0141], ["N", 0.332, 0.4969, 0.0149], ["N", 0.4976, 0.8272, 0.0117], ["N", 0.4974, 0.3306, 0.0148], ["N", 0.6687, 0.6614, 0.0145], ["N", 0.8394, 0.9932, 0.0147], ["N", 0.6609, 0.1632, 0.0163], ["N", 0.8308, 0.4925, 0.0147], ["N", 0.9979, 0.8225, 0.0134], ["N", 0.9926, 0.321, 0.0132], ["Ga", 0.1666, 0.6671, 0.057], ["Ga", 0.3338, 0.9997, 0.0557], ["Ga", 0.1674, 0.1653, 0.0569], ["Ga", 0.3336, 0.5004, 0.0575], ["Ga", 0.4997, 0.8338, 0.0557], ["Ga", 0.4994, 0.3322, 0.0572], ["Ga", 0.6677, 0.6664, 0.0571], ["Ga", 0.8348, 0.9989, 0.057], ["Ga", 0.6649, 0.1656, 0.0577], ["Ga", 0.8325, 0.4992, 0.0573], ["Ga", 0.9999, 0.8316, 0.0563], ["Ga", 0.9983, 0.3309, 0.0569], ["N", 0.0, 0.5, 0.0712], ["N", 0.1667, 0.8333, 0.0712], ["N", 0.0, 0.0, 0.0712], ["N", 0.1667, 0.3333, 0.0712], ["N", 0.3333, 0.6667, 0.0712], ["N", 0.3333, 0.1667, 0.0712], ["N", 0.5, 0.5, 0.0712], ["N", 0.6667, 0.8333, 0.0712], ["N", 0.5, 0.0, 0.0712], ["N", 0.6667, 0.3333, 0.0712], ["N", 0.8333, 0.6667, 0.0712], ["N", 0.8333, 0.1667, 0.0712], ["Ga", 0.0, 0.5, 0.1142], ["Ga", 0.1667, 0.8333, 0.1142], ["Ga", 0.0, 0.0, 0.1142], ["Ga", 0.1667, 0.3333, 0.1142], ["Ga", 0.3333, 0.6667, 0.1142], ["Ga", 0.3333, 0.1667, 0.1142], ["Ga", 0.5, 0.5, 0.1142], ["Ga", 0.6667, 0.8333, 0.1142], ["Ga", 0.5, 0.0, 0.1142], ["Ga", 0.6667, 0.3333, 0.1142], ["Ga", 0.8333, 0.6667, 0.1142], ["Ga", 0.8333, 0.1667, 0.1142], ["N", 0.1667, 0.6667, 0.1282], ["N", 0.3333, 1.0, 0.1282], ["N", 0.1667, 0.1667, 0.1282], ["N", 0.3333, 0.5, 0.1282], ["N", 0.5, 0.8333, 0.1282], ["N", 0.5, 0.3333, 0.1282], ["N", 0.6667, 0.6667, 0.1282], ["N", 0.8333, 1.0, 0.1282], ["N", 0.6667, 0.1667, 0.1282], ["N", 0.8333, 0.5, 0.1282], ["N", 0.0, 0.8333, 0.1282], ["N", 1.0, 0.3333, 0.1282], ["Ga", 0.1667, 0.6667, 0.1713], ["Ga", 0.3333, 1.0, 0.1713], ["Ga", 0.1667, 0.1667, 0.1713], ["Ga", 0.3333, 0.5, 0.1713], ["Ga", 0.5, 0.8333, 0.1713], ["Ga", 0.5, 0.3333, 0.1713], ["Ga", 0.6667, 0.6667, 0.1713], ["Ga", 0.8333, 1.0, 0.1713], ["Ga", 0.6667, 0.1667, 0.1713], ["Ga", 0.8333, 0.5, 0.1713], ["Ga", 0.0, 0.8333, 0.1713], ["Ga", 1.0, 0.3333, 0.1713], ["N", 0.0, 0.5, 0.1853], ["N", 0.1667, 0.8333, 0.1853], ["N", 0.0, 0.0, 0.1853], ["N", 0.1667, 0.3333, 0.1853], ["N", 0.3333, 0.6667, 0.1853], ["N", 0.3333, 0.1667, 0.1853], ["N", 0.5, 0.5, 0.1853], ["N", 0.6667, 0.8333, 0.1853], ["N", 0.5, 0.0, 0.1853], ["N", 0.6667, 0.3333, 0.1853], ["N", 0.8333, 0.6667, 0.1853], ["N", 0.8333, 0.1667, 0.1853], ["Ga", 0.0, 0.5, 0.2283], ["Ga", 0.1667, 0.8333, 0.2283], ["Ga", 0.0, 0.0, 0.2283], ["Ga", 0.1667, 0.3333, 0.2283], ["Ga", 0.3333, 0.6667, 0.2283], ["Ga", 0.3333, 0.1667, 0.2283], ["Ga", 0.5, 0.5, 0.2283], ["Ga", 0.6667, 0.8333, 0.2283], ["Ga", 0.5, 0.0, 0.2283], ["Ga", 0.6667, 0.3333, 0.2283], ["Ga", 0.8333, 0.6667, 0.2283], ["Ga", 0.8333, 0.1667, 0.2283], ["N", 0.1667, 0.6667, 0.2424], ["N", 0.3333, 1.0, 0.2424], ["N", 0.1667, 0.1667, 0.2424], ["N", 0.3333, 0.5, 0.2424], ["N", 0.5, 0.8333, 0.2424], ["N", 0.5, 0.3333, 0.2424], ["N", 0.6667, 0.6667, 0.2424], ["N", 0.8333, 1.0, 0.2424], ["N", 0.6667, 0.1667, 0.2424], ["N", 0.8333, 0.5, 0.2424], ["N", 0.0, 0.8333, 0.2424], ["N", 1.0, 0.3333, 0.2424], ["H", 0.3333, 1.0, 0.2648], ["H", 0.1667, 0.1667, 0.2648], ["H", 0.3333, 0.5, 0.2648], ["H", 0.5, 0.8333, 0.2648], ["H", 0.6667, 0.6667, 0.2648], ["H", 0.6667, 0.1667, 0.2648], ["H", 0.8333, 0.5, 0.2648], ["H", 0.0, 0.8333, 0.2648], ["H", 1.0, 0.3333, 0.2648], ["O", 0.7465, 0.2738, 0.8601], ["Al", 0.9421, 0.3766, 0.8862], ["O", 0.2491, 0.34, 0.7065], ["Al", 0.3057, 0.7959, 0.7855], ["O", 0.7185, 0.1184, 0.7485], ["Al", 0.1349, 0.8539, 0.8259], ["O", 0.1057, 0.772, 0.6551], ["Al", 0.2202, 0.5443, 0.7417], ["O", 0.0916, 0.1158, 0.8901], ["O", 0.8203, 0.0249, 0.9182], ["O", 0.963, 0.1132, 0.8185], ["Al", 0.3321, 0.8214, 0.7229], ["Al", 0.9227, 0.98, 0.8993], ["O", 0.3398, 0.2374, 0.6549], ["Al", 0.1891, 0.1912, 0.6805], ["Al", 0.4513, 0.4186, 0.8806], ["Al", 0.5617, 0.9087, 0.8244], ["O", 0.2888, 0.3239, 0.8576], ["O", 0.4183, 0.9835, 0.9587], ["Al", 0.0716, 0.2443, 0.7287], ["O", 0.0343, 0.649, 0.8137], ["O", 0.9823, 0.4699, 0.9605], ["Al", 0.0229, 0.818, 0.7432], ["O", 0.5069, 0.3619, 0.7063], ["Al", 0.8118, 0.3144, 0.7374], ["Al", 0.7609, 0.7639, 0.7844], ["O", 0.681, 0.3608, 0.7573], ["Al", 0.9238, 0.9329, 0.6884], ["Al", 0.4203, 0.4582, 0.7209], ["O", 0.5313, 0.328, 0.8929], ["O", 0.6593, 0.6373, 0.907], ["O", 0.5624, 0.5562, 0.8549], ["Al", 0.0373, 0.5034, 0.7926], ["O", 0.4415, 0.1234, 0.75], ["O", 0.0234, 0.1149, 0.7002], ["Al", 0.2622, 0.0362, 0.7404], ["O", 0.799, 0.5981, 0.9582], ["O", 0.1051, 0.9949, 0.7582], ["O", 0.2786, 0.6399, 0.9588], ["O", 0.3629, 0.2116, 0.9575], ["Al", 0.1055, 0.9137, 0.9377], ["O", 0.6873, 0.8588, 0.8145], ["Al", 0.5643, 0.7451, 0.7287], ["O", 0.2582, 0.0212, 0.9144], ["O", 0.5775, 0.6219, 0.706], ["O", 0.1785, 0.0309, 0.8421], ["O", 0.4933, 0.8324, 0.7084], ["Al", 0.6652, 0.6349, 0.9443], ["Al", 0.3185, 0.5837, 0.8265], ["Al", 0.1793, 0.6744, 0.674], ["O", 0.8975, 0.3202, 0.8082], ["O", 0.4003, 0.5949, 0.7406], ["Al", 0.5446, 0.4816, 0.8191], ["O", 0.2059, 0.2109, 0.7967], ["Al", 0.7895, 0.005, 0.7403], ["O", 0.0471, 0.5024, 0.6593], ["Al", 0.1861, 0.6839, 0.8746], ["O", 0.158, 0.806, 0.957], ["Al", 0.3277, 0.8074, 0.9421], ["O", 0.6045, 0.0849, 0.8052], ["O", 0.8189, 0.8843, 0.8675], ["O", 0.558, 0.5131, 0.6535], ["Al", 0.1606, 0.9151, 0.6827], ["O", 0.6199, 0.2948, 0.6532], ["O", 0.692, 0.0368, 0.9716], ["O", 0.7655, 0.4435, 0.8153], ["O", 0.5157, 0.8543, 0.9273], ["Al", 0.2913, 0.2072, 0.8305], ["O", 0.199, 0.8511, 0.7386], ["O", 0.9739, 0.3244, 0.7139], ["O", 0.6625, 0.3083, 0.9613], ["O", 0.0889, 0.4065, 0.9105], ["Al", 0.0148, 0.2868, 0.8269], ["O", 0.1656, 0.3763, 0.7566], ["O", 0.0112, 0.2879, 0.8648], ["O", 0.0034, 0.5425, 0.8695], ["Al", 0.5226, 0.3027, 0.7412], ["O", 0.6694, 0.5841, 0.7922], ["Al", 0.137, 0.4718, 0.9458], ["O", 0.4687, 0.2996, 0.8214], ["Al", 0.6762, 0.1909, 0.6723], ["O", 0.9974, 0.868, 0.9057], ["Al", 0.4215, 0.1136, 0.934], ["O", 0.3036, 0.8732, 0.6872], ["Al", 0.5548, 0.0632, 0.7666], ["Al", 0.2978, 0.3776, 0.7802], ["Al", 0.3464, 0.3584, 0.9458], ["Al", 0.6853, 0.935, 0.9415], ["O", 0.5544, 0.021, 0.6565], ["Al", 0.7265, 0.2648, 0.8216], ["Al", 0.8516, 0.9428, 0.8313], ["O", 0.9263, 0.8863, 0.8023], ["O", 0.3308, 0.7033, 0.6541], ["Al", 0.4805, 0.848, 0.6708], ["O", 0.2831, 0.6122, 0.8614], ["O", 0.1169, 0.2893, 0.6562], ["O", 0.7056, 0.2665, 0.7057], ["O", 0.7709, 0.9134, 0.706], ["O", 0.1942, 0.6294, 0.7712], ["O", 0.6927, 0.7942, 0.9604], ["O", 0.4016, 0.5054, 0.8064], ["Al", 0.1519, 0.9769, 0.8814], ["O", 0.5971, 0.7934, 0.6549], ["O", 0.5332, 0.0987, 0.9065], ["Al", 0.9991, 0.3325, 0.6749], ["O", 0.2497, 0.0799, 0.7028], ["Al", 0.7904, 0.5191, 0.7775], ["O", 0.5467, 0.9334, 0.8606], ["O", 0.9251, 0.4668, 0.7611], ["O", 0.2941, 0.7922, 0.9039], ["O", 0.4169, 0.3691, 0.755], ["O", 0.9562, 0.1113, 0.7559], ["Al", 0.1591, 0.3014, 0.8868], ["Al", 0.7254, 0.691, 0.8722], ["O", 0.0433, 0.992, 0.9609], ["O", 0.8362, 0.2195, 0.6565], ["Al", 0.0366, 0.0654, 0.7859], ["O", 0.0739, 0.0061, 0.6584], ["O", 0.4017, 0.7617, 0.8118], ["O", 0.1577, 0.8216, 0.8625], ["O", 0.207, 0.6355, 0.7112], ["O", 0.2557, 0.909, 0.7984], ["Al", 0.509, 0.3473, 0.6691], ["O", 0.8465, 0.6741, 0.8522], ["O", 0.8719, 0.6964, 0.7607], ["O", 0.0004, 0.8398, 0.7051], ["O", 0.8099, 0.3734, 0.9109], ["Al", 0.6478, 0.6803, 0.6714], ["Al", 0.8151, 0.4431, 0.9463], ["Al", 0.9011, 0.5643, 0.8412], ["O", 0.6911, 0.832, 0.757], ["Al", 0.6464, 0.2662, 0.891], ["O", 0.8207, 0.7641, 0.6579], ["O", 0.4348, 0.8847, 0.7578], ["O", 0.326, 0.3886, 0.9092], ["Al", 0.4829, 0.9208, 0.8948], ["O", 0.15, 0.4513, 0.8128], ["O", 0.1962, 0.3598, 0.9617], ["O", 0.5016, 0.5032, 0.9604]]}, "definitions": "The barrier for holes is the channel's valence edge less the insulator's, and that for electrons is the insulator's conduction edge less the channel's. By our own rule, the glass's valence edge passes over one filled level for every 20 anions, which in oxides usually puts it 0.2 to 0.7 eV under the highest, and with nitrogen can put it further. Its conduction edge passes over up to as many empty levels that are spread over fewer than ten atoms.", "notes_on_the_results": {"known_limit": "Against 12 measured cases on GaN and SiC, ten of this method's conduction edges were within about 0.8 eV, as often high as low. MgO's was about 3 eV too low, and that of an oxide of Al and Ti 1.5 eV too high. So a change in the barrier for electrons between insulators was no better than predicting none. "}, "run_times": ["r²SCAN and HSE06 on the channel's crystal (4 atoms): 11 s on 16 vCPUs (Intel Xeon).", "melt, quench and vibrations of the glass with PET-MAD, 6 runs (125 atoms): 1,840 to 2,189 s each on 4 vCPUs (Intel Xeon).", "r²SCAN relaxation of the glass in the DFT code, 6 runs (125 atoms): 111 to 282 s each on 16 vCPUs (AMD EPYC, Intel Xeon).", "levels of the glass in the DFT code, once with HSE06 and twice with dielectric-dependent PBE0, 6 runs (125 atoms): 141 to 354 s each on 16 vCPUs (AMD EPYC, Intel Xeon).", "melt and quench of the insulator on the channel with PET-MAD, 10 runs (307 atoms): 891 to 2,521 s each on 16 vCPUs (AMD EPYC, Intel Xeon).", "r²SCAN relaxation of the stack in the DFT code, 10 runs (397 atoms): 236 to 641 s each on 16 vCPUs (AMD EPYC, Intel Xeon)."]}